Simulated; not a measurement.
{"material": "amorphous SiO₂/largely crystalline HfO₂ with an oxide layer of 50% Be and 50% C, at 3.6×10¹⁴ cations/cm²", "family": "thinner and thicker dipole layers between amorphous silica and largely crystalline hafnia", "design": {"dopant": "Be", "codopant": "C", "share": 50, "cations": 4}, "added_cations_1e14_per_cm2": {"Be": 1.81, "C": 1.81}, "method": "Learned potentials made this structure. NEP89 quenched the two films, and PET-MAD relaxed them, and then, with every mass set to 25 u, melted the middle of the stack at 5000 K, held it at 3200 K for 4.5 ps, cooled it to 1400 K in 9 ps and then to 100 K, and relaxed it. r²SCAN at 500 eV (PAW, Γ point, dipole correction) then relaxed it for up to 12 steps, towards 0.12 eV/Å. Atoms tagged 0 stayed where the potentials put them, and those tagged 2 moved as one body. The undoped stacks' and crystalline oxides' values were calculated beforehand in the DFT code, with the same PAW files. A threshold shift is the vacuum step of a blank, which is the same stack with a layer of HfO₂, less this stack's. In trials with C alone, at eight cations a cell, no chain of bonds joined the silica to the hafnia in 12 of 16 cells. The shift of such a cell is that of two separate faces with the oxide between them, and not of a bonded gate stack. About half of the carbon was free CO₂. The blank's layer has as many cations as this one. What HSE06 adds to the blank is taken from a blank with eight. No cell was tested for whether bonds still join the silica to the hafnia.", "check_against_measurements": "At this dose the method failed its check. With La, Al and Y, mean shifts from the blank were 0.165 V off, where predicting no shift gives 0.166, though the three came out in the measured order. From the stack with no layer, which wasn't the check's zero, they were 0.05 V off. The measured values were interpolated or scaled from other doses, and the other elements and quantities are unchecked at this one. No measured shift was compared for Be. No measured shift was compared for C.", "limits": "There is no silicon channel, gate metal or fixed charge, and the layer was put at the interface by hand. The potentials have no explicit long-range electrostatics. PET-MAD's energies favour large dipoles more than r²SCAN's do, so it probably exaggerates differences between layers. The slab's free faces can set its gap. The melt's height is fixed by an assumed volume for each oxide, which the added thickness mostly repeats.", "note": "This is one small glass. Its step scatters from glass to glass by 0.6 to 1.2 V, depending on the layer, so only the mean of many is a prediction. A state's shares are as the DFT code divides it among the atoms, and another division would give other shares.", "zero_of_the_shifts": "The blank only adds HfO₂ to HfO₂, which should shift nothing, yet its vacuum step lies 0.21 ± 0.05 V from that of the stack with no layer, for an unknown cause. So the zero of these shifts is unsure by about that much, and those from the blank were mostly more negative than the measured ones. This layer's mean shift is negative from the blank and positive from the stack with no layer, so the calculation doesn't show which way it moves a threshold.", "threshold_shift_of_all_cells_V": {"mean": -0.078, "standard_error": 0.097, "cells": 120, "mean_from_the_stack_with_no_layer": 0.145}, "r2SCAN": {"vacuum_step_hafnia_less_silica_eV": -1.842, "slab_gap_eV": 4.484, "highest_filled_state_shares": {"O": 0.96, "Si": 0.02, "Hf": 0.01, "Be": 0.0, "C": 0.0}, "lowest_empty_state_shares": {"O": 0.4, "Si": 0.0, "Hf": 0.6, "Be": 0.0, "C": 0.0}, "threshold_shift_V": 0.594, "largest_force_left_eV_per_angstrom": 0.106, "dopants": {"Be": {"effective_coordination_number": 3.01, "oxygen_bond_angstrom": 1.566, "share_of_its_oxygens_on_Si": 0.17, "share_of_its_oxygens_on_Hf": 0.5}, "C": {"effective_coordination_number": 2.45, "oxygen_bond_angstrom": 1.22, "share_of_its_oxygens_on_Si": 0.0, "share_of_its_oxygens_on_Hf": 0.4}}, "Si_O_Si_bridges": 46, "oxygens_on_one_Si": 4, "O_O_bonds": 0}, "structure_from_the_learned_potentials": {"cell_angstrom": [10.5, 10.5, 28.0], "elements": "O O O O O O O O O O Si O O Si O Si O Si Si Si O O Si O Si Si O O O O O O O O O Si Si Si Si O O O O Si Si Si Si O O O O O O Si O Si Si Si O Si Si O O O Si O O O O O O O Hf O O Hf O O O Hf Hf O Hf O Hf Hf Hf Hf O Hf O O Hf O O O Hf Hf Hf O O O O O O O O O O O O Hf Hf O Hf Hf O O O Hf O O Hf O O O O O Hf O O O O O O Hf O O Hf O O O O Hf Be Be O O O C O C O O", "tags": "0000001010011001100101110011100000010111111100110101001010111010101111111112112222111122112121221122222111122212112212111111212121221221221122221111111111", "positions_angstrom": [[5.554, 1.892, 6.344], [6.562, 4.452, 5.836], [10.26, 9.547, 7.782], [0.335, 1.472, 8.9], [4.855, 10.169, 7.709], [3.696, 0.195, 5.368], [8.845, 5.253, 12.059], [0.95, 10.071, 5.455], [1.224, 9.621, 12.854], [6.982, 8.707, 7.81], [5.445, 3.518, 6.638], [3.575, 9.392, 14.01], [6.5, 3.356, 13.086], [2.313, 3.588, 6.272], [0.058, 5.784, 8.047], [4.731, 6.626, 9.974], [9.169, 6.69, 9.976], [0.138, 5.9, 6.433], [1.889, 1.726, 8.504], [4.58, 10.187, 13.035], [4.656, 7.613, 8.614], [3.837, 10.471, 11.608], [2.207, 8.571, 13.596], [7.835, 3.834, 9.975], [2.177, 0.62, 5.828], [10.296, 10.442, 9.11], [7.042, 1.158, 11.626], [2.438, 2.017, 12.439], [9.261, 2.474, 11.629], [8.821, 9.131, 5.751], [3.919, 3.954, 6.181], [5.776, 3.847, 8.228], [0.394, 7.495, 6.083], [2.238, 0.575, 7.437], [6.264, 9.827, 5.568], [5.939, 2.057, 12.397], [7.304, 8.705, 6.196], [3.414, 1.512, 11.261], [0.006, 5.829, 9.624], [7.234, 4.25, 15.822], [8.822, 0.405, 9.753], [6.058, 5.725, 9.949], [6.09, 9.378, 10.068], [2.343, 6.13, 11.557], [7.601, 5.665, 6.278], [6.919, 4.729, 9.032], [8.604, 1.01, 11.262], [5.156, 1.123, 13.543], [7.612, 5.646, 7.901], [3.463, 5.747, 10.411], [9.173, 5.46, 5.832], [8.516, 5.911, 14.986], [2.057, 3.175, 7.82], [10.387, 9.056, 6.239], [0.459, 9.577, 10.328], [5.102, 0.3, 6.224], [6.164, 8.503, 11.446], [5.566, 8.991, 8.574], [1.152, 6.5, 10.52], [10.476, 9.339, 11.891], [9.065, 3.958, 11.04], [7.103, 7.134, 5.742], [4.899, 7.538, 11.292], [1.957, 2.213, 5.406], [8.843, 6.834, 11.562], [1.336, 4.87, 5.922], [4.762, 2.432, 11.322], [7.469, 7.624, 11.701], [2.18, 4.904, 12.595], [10.384, 4.304, 10.166], [2.82, 1.589, 9.786], [9.305, 10.41, 12.23], [2.658, 3.417, 13.775], [9.925, 1.785, 17.004], [8.38, 6.998, 19.029], [1.304, 7.291, 21.1], [4.761, 7.04, 19.022], [9.959, 4.316, 16.685], [8.304, 5.926, 22.575], [10.054, 4.626, 22.204], [4.806, 2.042, 21.102], [4.806, 5.923, 22.572], [10.028, 5.727, 18.514], [6.322, 7.088, 16.941], [1.24, 2.993, 17.107], [6.569, 0.642, 18.524], [6.552, 9.875, 22.202], [6.557, 4.63, 22.202], [8.251, 1.931, 19.004], [4.646, 3.089, 16.894], [6.552, 8.402, 20.81], [2.922, 4.192, 17.016], [1.303, 2.041, 21.104], [1.349, 6.978, 18.901], [1.303, 8.731, 22.625], [8.302, 0.673, 22.579], [4.718, 8.18, 17.346], [9.848, 0.392, 18.484], [10.052, 9.877, 22.202], [3.055, 3.152, 20.818], [10.054, 3.152, 20.816], [8.301, 8.732, 22.622], [4.807, 3.483, 22.629], [2.995, 9.405, 17.209], [0.469, 9.514, 17.809], [5.09, 4.582, 18.181], [5.994, 9.515, 15.79], [4.8, 0.673, 22.574], [10.054, 8.402, 20.812], [3.054, 8.404, 20.812], [3.101, 1.726, 16.851], [8.303, 7.29, 21.097], [3.005, 5.551, 18.493], [8.099, 10.02, 18.073], [4.803, 7.291, 21.098], [3.055, 4.626, 22.204], [1.351, 1.579, 18.841], [1.305, 5.922, 22.573], [8.187, 4.566, 18.476], [6.649, 5.954, 18.503], [10.322, 6.737, 16.76], [1.334, 3.102, 15.092], [1.418, 8.045, 16.922], [2.564, 7.411, 12.522], [8.305, 3.483, 22.629], [6.524, 2.013, 16.963], [10.051, 5.874, 20.617], [8.154, 9.149, 15.033], [8.304, 2.04, 21.104], [4.712, 1.857, 18.901], [1.303, 3.48, 22.632], [3.046, 0.625, 20.618], [1.148, 4.425, 18.665], [3.054, 5.875, 20.618], [10.05, 0.624, 20.619], [3.156, 0.504, 18.43], [4.804, 8.731, 22.626], [6.551, 0.625, 20.618], [8.334, 3.05, 17.211], [5.058, 9.815, 18.505], [1.301, 0.672, 22.576], [6.556, 5.875, 20.615], [6.557, 3.153, 20.815], [3.052, 9.878, 22.203], [5.761, 4.158, 14.113], [9.737, 5.636, 15.881], [3.178, 6.868, 16.983], [6.422, 5.606, 14.312], [9.951, 7.824, 12.226], [7.086, 9.307, 15.408], [4.454, 3.638, 14.837], [7.409, 5.296, 15.03], [5.931, 9.328, 12.802], [1.536, 8.061, 14.95]]}, "structure_after_r2SCAN": {"cell_angstrom": [10.5, 10.5, 28.0], "elements": "O O O O O O O O O O Si O O Si O Si O Si Si Si O O Si O Si Si O O O O O O O O O Si Si Si Si O O O O Si Si Si Si O O O O O O Si O Si Si Si O Si Si O O O Si O O O O O O O Hf O O Hf O O O Hf Hf O Hf O Hf Hf Hf Hf O Hf O O Hf O O O Hf Hf Hf O O O O O O O O O O O O Hf Hf O Hf Hf O O O Hf O O Hf O O O O O Hf O O O O O O Hf O O Hf O O O O Hf Be Be O O O C O C O O", "tags": "0000001010011001100101110011100000010111111100110101001010111010101111111112112222111122112121221122222111122212112212111111212121221221221122221111111111", "positions_angstrom": [[5.554, 1.892, 6.344], [6.562, 4.452, 5.836], [10.26, 9.547, 7.782], [0.335, 1.472, 8.9], [4.855, 10.169, 7.709], [3.696, 0.195, 5.368], [8.829, 5.283, 12.061], [0.95, 10.071, 5.455], [1.226, 9.717, 12.782], [6.982, 8.707, 7.81], [5.445, 3.518, 6.638], [3.563, 9.416, 14.021], [6.51, 3.374, 13.111], [2.313, 3.588, 6.272], [0.058, 5.784, 8.047], [4.745, 6.634, 9.966], [9.155, 6.714, 9.977], [0.138, 5.9, 6.433], [1.889, 1.726, 8.504], [4.571, 10.222, 13.038], [4.656, 7.613, 8.614], [3.811, 10.513, 11.629], [2.174, 8.651, 13.538], [7.853, 3.846, 9.968], [2.177, 0.62, 5.828], [10.296, 10.442, 9.11], [7.023, 1.196, 11.614], [2.408, 2.078, 12.44], [9.256, 2.491, 11.622], [8.821, 9.131, 5.751], [3.919, 3.954, 6.181], [5.776, 3.847, 8.228], [0.394, 7.495, 6.083], [2.238, 0.575, 7.437], [6.264, 9.827, 5.568], [5.931, 2.096, 12.404], [7.304, 8.705, 6.196], [3.393, 1.554, 11.275], [-0.002, 5.87, 9.617], [7.103, 4.572, 15.491], [8.817, 0.423, 9.743], [6.062, 5.723, 9.955], [6.075, 9.394, 10.07], [2.329, 6.225, 11.485], [7.601, 5.665, 6.278], [6.919, 4.729, 9.032], [8.583, 1.036, 11.244], [5.154, 1.151, 13.548], [7.612, 5.646, 7.901], [3.451, 5.786, 10.373], [9.173, 5.46, 5.832], [8.332, 6.334, 14.756], [2.057, 3.175, 7.82], [10.387, 9.056, 6.239], [0.438, 9.566, 10.316], [5.102, 0.3, 6.224], [6.154, 8.521, 11.448], [5.566, 8.991, 8.574], [1.151, 6.606, 10.448], [10.451, 9.37, 11.873], [9.068, 3.983, 11.046], [7.103, 7.134, 5.742], [4.905, 7.537, 11.29], [1.957, 2.213, 5.406], [8.836, 6.865, 11.563], [1.336, 4.87, 5.922], [4.741, 2.472, 11.346], [7.478, 7.677, 11.696], [2.119, 4.989, 12.494], [10.398, 4.358, 10.203], [2.814, 1.602, 9.793], [9.27, 10.426, 12.215], [2.596, 3.555, 13.697], [9.726, 2.206, 16.81], [8.149, 7.426, 18.842], [1.088, 7.735, 20.91], [4.578, 7.514, 18.826], [9.777, 4.758, 16.472], [8.088, 6.369, 22.386], [9.838, 5.07, 22.015], [4.59, 2.486, 20.913], [4.59, 6.366, 22.382], [9.795, 6.152, 18.326], [6.071, 7.432, 16.694], [1.027, 3.423, 16.925], [6.377, 1.046, 18.332], [6.336, 10.318, 22.012], [6.341, 5.073, 22.013], [8.049, 2.374, 18.81], [4.432, 3.444, 16.822], [6.337, 8.846, 20.62], [2.736, 4.581, 16.858], [1.087, 2.484, 20.914], [1.133, 7.426, 18.725], [1.087, 9.175, 22.435], [8.086, 1.117, 22.39], [4.512, 8.599, 17.105], [9.664, 0.845, 18.313], [9.836, 10.32, 22.013], [2.839, 3.596, 20.629], [9.838, 3.596, 20.627], [8.085, 9.176, 22.432], [4.592, 3.926, 22.439], [2.798, 9.8, 16.98], [0.387, 10.007, 17.722], [4.869, 5.0, 18.069], [5.974, 9.929, 15.714], [4.585, 1.117, 22.385], [9.838, 8.846, 20.623], [2.838, 8.847, 20.623], [2.89, 2.092, 16.682], [8.088, 7.734, 20.908], [2.814, 5.955, 18.319], [7.93, 10.441, 17.926], [4.587, 7.734, 20.908], [2.839, 5.07, 22.015], [1.14, 2.053, 18.678], [1.089, 6.365, 22.383], [7.956, 4.999, 18.213], [6.426, 6.39, 18.31], [10.048, 7.209, 16.614], [1.18, 3.413, 14.943], [1.213, 8.444, 16.808], [2.551, 7.487, 12.479], [8.089, 3.927, 22.44], [6.33, 2.436, 16.798], [9.835, 6.317, 20.427], [8.111, 9.35, 15.003], [8.088, 2.483, 20.915], [4.486, 2.26, 18.718], [1.087, 3.924, 22.442], [2.83, 1.068, 20.428], [0.937, 4.883, 18.477], [2.838, 6.319, 20.429], [9.834, 1.068, 20.43], [2.906, 0.877, 18.235], [4.588, 9.174, 22.436], [6.335, 1.068, 20.429], [8.14, 3.464, 16.972], [4.846, 10.243, 18.272], [1.085, 1.116, 22.387], [6.34, 6.318, 20.425], [6.341, 3.597, 20.626], [2.836, 10.321, 22.013], [5.778, 4.261, 14.089], [9.531, 6.096, 15.696], [2.973, 7.268, 16.836], [6.303, 5.837, 13.937], [9.956, 7.849, 12.228], [7.055, 9.607, 15.36], [4.384, 3.849, 14.747], [7.27, 5.646, 14.708], [5.906, 9.345, 12.803], [1.394, 8.194, 14.851]]}, "run_times": ["melt and quench of 2 cells with the learned potential PET-MAD, 64 runs (154 atoms): 2,190 to 4,213 s each on 4 vCPUs (AMD EPYC, Intel Xeon).", "r²SCAN relaxation, 121 runs (154 atoms): 111 to 4,008 s each on 16 vCPUs (AMD EPYC, Intel Xeon).", "HSE06 single point, 4 runs (154 atoms): 328 to 388 s each on 16 vCPUs (AMD EPYC)."]}